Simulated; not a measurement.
{"material": "amorphous SiO₂/largely crystalline HfO₂ with an oxide layer of 50% Be and 50% Mg, at 10.9×10¹⁴ cations/cm²", "family": "thinner and thicker dipole layers between amorphous silica and largely crystalline hafnia", "design": {"dopant": "Be", "codopant": "Mg", "share": 50, "cations": 12}, "added_cations_1e14_per_cm2": {"Be": 5.44, "Mg": 5.44}, "method": "Learned potentials made this structure. NEP89 quenched the two films, and PET-MAD relaxed them, and then, with every mass set to 25 u, melted the middle of the stack at 5000 K, held it at 3200 K for 4.5 ps, cooled it to 1400 K in 9 ps and then to 100 K, and relaxed it. r²SCAN at 500 eV (PAW, Γ point, dipole correction) then relaxed it for up to 12 steps, towards 0.12 eV/Å. Atoms tagged 0 stayed where the potentials put them, and those tagged 2 moved as one body. The undoped stacks' and crystalline oxides' values were calculated beforehand in the DFT code, with the same PAW files. A threshold shift is the vacuum step of a blank, which is the same stack with a layer of HfO₂, less this stack's. The blank's layer has as many cations as this one. What HSE06 adds to the blank is taken from a blank with eight. No cell was tested for whether bonds still join the silica to the hafnia.", "check_against_measurements": "At this dose the method failed its check. With La, Al and Y, mean shifts from the blank were 0.37 V off, where predicting no shift gives 0.29, though the three came out in the measured order. From the stack with no layer, which wasn't the check's zero, they were 0.20 V off. The measured values were interpolated or scaled from other doses, and the other elements and quantities are unchecked at this one. No measured shift was compared for Be. Measured with Mg alone, in other stacks: −0.2 V (Ritzenthaler et al., ICICDT 2015) and −0.5 V (Sato et al., VLSI Symposium 2008), both at unknown doses.", "limits": "There is no silicon channel, gate metal or fixed charge, and the layer was put at the interface by hand. The potentials have no explicit long-range electrostatics. PET-MAD's energies favour large dipoles more than r²SCAN's do, so it probably exaggerates differences between layers. The slab's free faces can set its gap. The melt's height is fixed by an assumed volume for each oxide, which the added thickness mostly repeats.", "note": "This is one small glass. Its step scatters from glass to glass by 0.6 to 1.2 V, depending on the layer, so only the mean of many is a prediction. A state's shares are as the DFT code divides it among the atoms, and another division would give other shares.", "zero_of_the_shifts": "The blank only adds HfO₂ to HfO₂, which should shift nothing, yet its vacuum step lies 0.41 ± 0.05 V from that of the stack with no layer, for an unknown cause. So the zero of these shifts is unsure by about that much, and those from the blank were mostly more negative than the measured ones. This layer's mean shift is negative from the blank and positive from the stack with no layer, so the calculation doesn't show which way it moves a threshold.", "threshold_shift_of_all_cells_V": {"mean": -0.399, "standard_error": 0.084, "cells": 128, "mean_from_the_stack_with_no_layer": 0.011}, "r2SCAN": {"vacuum_step_hafnia_less_silica_eV": -1.173, "slab_gap_eV": 3.881, "highest_filled_state_shares": {"O": 0.93, "Si": 0.0, "Hf": 0.02, "Mg": 0.02, "Be": 0.03}, "lowest_empty_state_shares": {"O": 0.4, "Si": 0.0, "Hf": 0.6, "Mg": 0.0, "Be": 0.0}, "threshold_shift_V": -0.603, "largest_force_left_eV_per_angstrom": 0.105, "dopants": {"Be": {"effective_coordination_number": 2.96, "oxygen_bond_angstrom": 1.541, "share_of_its_oxygens_on_Si": 0.42, "share_of_its_oxygens_on_Hf": 0.33}, "Mg": {"effective_coordination_number": 4.06, "oxygen_bond_angstrom": 2.011, "share_of_its_oxygens_on_Si": 0.29, "share_of_its_oxygens_on_Hf": 0.67}}, "Si_O_Si_bridges": 44, "oxygens_on_one_Si": 8, "O_O_bonds": 0}, "structure_from_the_learned_potentials": {"cell_angstrom": [10.5, 10.5, 29.0], "elements": "O Si O Si O O O O O O Si O Si O O O O Si O Si O O O Si O O Si O O O O Si Si Si O O Si O Si O O O O O O O Si Si Si O Si O Si Si O Si O O O O Si O Si Si O O O O O O Si O O Hf O O O O O O O Hf O O Hf O O Hf Hf Hf Hf O O O O O Hf O O O O O Hf O Hf Hf Hf O Hf O Hf Hf O O O Hf O Hf Hf O O O O Hf O O O O O O Hf O O Hf O O Hf O O Hf Hf O O O Mg Be O Mg Be Mg O Be Mg O Mg O O Be O Mg O Be O O Be O O O", "tags": "100011000101101101011011100110011111000111001110001001111000010000000100112112122211122211122211212112212121122112112112212212222112221121122211111111111111111111111111", "positions_angstrom": [[1.702, 3.713, 10.018], [8.499, 0.38, 6.721], [6.005, 5.307, 8.313], [9.253, 5.872, 7.256], [7.391, 10.412, 14.4], [6.98, 3.604, 10.135], [2.183, 1.842, 8.502], [8.112, 10.235, 8.164], [0.698, 2.908, 6.581], [6.168, 9.058, 9.724], [9.8, 2.844, 7.428], [9.328, 5.375, 10.822], [1.047, 2.258, 9.574], [5.594, 0.103, 7.694], [2.967, 5.398, 11.692], [8.781, 2.169, 11.444], [1.512, 9.627, 8.17], [6.296, 8.032, 10.982], [10.091, 1.973, 8.765], [8.834, 6.752, 10.112], [4.35, 4.196, 9.929], [7.318, 10.379, 5.709], [6.77, 1.024, 10.053], [3.824, 6.616, 12.349], [6.782, 8.818, 12.304], [7.854, 5.862, 6.424], [1.434, 7.113, 6.407], [9.211, 8.802, 13.323], [2.666, 8.35, 10.155], [1.994, 0.681, 6.141], [9.397, 4.352, 7.794], [10.206, 8.109, 12.289], [10.253, 2.286, 12.094], [3.061, 4.0, 10.863], [4.136, 6.194, 13.881], [3.187, 10.492, 11.597], [5.011, 2.874, 6.506], [5.503, 6.865, 6.206], [4.252, 7.87, 6.214], [7.285, 6.859, 10.496], [0.927, 9.141, 12.101], [0.824, 1.562, 11.049], [9.069, 6.907, 8.519], [4.816, 9.271, 5.498], [9.6, 7.996, 10.79], [3.012, 7.998, 12.718], [7.225, 2.25, 11.012], [2.5, 8.381, 8.562], [2.096, 2.129, 6.897], [8.59, 2.023, 6.698], [2.456, 9.099, 11.591], [5.71, 4.23, 5.925], [5.738, 3.947, 9.189], [9.835, 5.135, 12.361], [6.353, 2.518, 12.373], [7.642, 9.027, 13.698], [8.818, 4.609, 13.495], [1.685, 7.072, 8.026], [0.053, 6.23, 6.288], [9.991, 10.393, 6.415], [1.025, 9.971, 6.64], [4.987, 7.126, 11.36], [6.66, 10.376, 8.876], [6.28, 5.552, 6.712], [3.852, 8.416, 7.68], [5.303, 1.534, 5.624], [3.381, 3.003, 6.472], [5.571, 2.79, 8.05], [1.128, 8.597, 5.812], [0.322, 3.827, 12.244], [5.718, 0.02, 6.071], [2.946, 6.941, 5.721], [8.982, 5.728, 17.47], [6.23, 1.15, 19.282], [6.39, 9.167, 21.682], [6.494, 2.79, 18.12], [4.533, 7.95, 16.187], [6.387, 3.92, 21.684], [10.095, 10.361, 17.658], [8.14, 3.594, 23.495], [8.139, 8.846, 23.496], [4.637, 5.035, 21.977], [4.579, 1.022, 15.145], [1.154, 0.023, 19.91], [10.052, 1.144, 19.178], [9.888, 9.169, 21.679], [1.146, 1.152, 23.442], [8.138, 10.283, 21.969], [1.725, 3.422, 16.976], [2.844, 1.068, 19.382], [6.229, 6.927, 16.065], [9.891, 1.194, 21.488], [4.64, 1.152, 23.442], [2.886, 3.922, 21.684], [4.675, 5.183, 19.851], [1.434, 2.343, 18.682], [4.64, 10.282, 21.97], [4.663, 10.376, 19.831], [1.137, 3.592, 23.502], [8.132, 0.274, 19.631], [8.052, 5.163, 19.826], [6.389, 6.445, 21.493], [2.888, 7.698, 23.074], [0.97, 2.059, 15.788], [2.888, 2.445, 23.069], [4.741, 3.984, 18.169], [9.889, 2.448, 23.07], [4.703, 3.448, 14.039], [1.302, 9.145, 17.068], [1.134, 8.845, 23.496], [1.138, 5.033, 21.977], [9.704, 6.417, 19.328], [8.246, 7.766, 19.748], [2.891, 1.198, 21.482], [9.34, 2.833, 18.478], [2.945, 6.421, 19.355], [4.634, 3.592, 23.498], [6.571, 6.678, 19.382], [4.544, 9.046, 17.974], [9.892, 3.917, 21.683], [8.132, 1.155, 23.44], [1.085, 5.652, 19.806], [1.145, 6.405, 23.446], [1.137, 10.285, 21.969], [2.58, 8.032, 18.244], [2.893, 6.448, 21.49], [2.887, 9.173, 21.687], [9.888, 6.444, 21.492], [8.14, 6.404, 23.448], [6.769, 8.017, 17.709], [8.075, 3.942, 17.527], [6.387, 1.195, 21.484], [4.64, 8.842, 23.496], [6.39, 7.696, 23.074], [0.503, 4.606, 16.01], [3.729, 3.153, 16.5], [9.889, 7.7, 23.072], [1.232, 7.638, 15.755], [6.005, 0.056, 17.618], [6.387, 2.447, 23.067], [8.14, 5.034, 21.975], [4.639, 6.402, 23.452], [8.129, 3.125, 15.735], [2.953, 5.018, 17.917], [9.928, 3.298, 14.923], [2.809, 1.295, 12.266], [0.051, 6.564, 12.781], [8.578, 9.065, 18.29], [3.202, 0.418, 14.822], [2.926, 7.926, 14.841], [4.762, 7.658, 19.406], [1.084, 1.453, 14.402], [7.171, 3.754, 14.115], [4.4, 2.402, 19.354], [6.311, 0.556, 15.753], [3.517, 2.702, 11.794], [10.283, 1.723, 13.588], [4.864, 4.94, 14.376], [6.165, 5.161, 15.097], [10.456, 6.415, 16.367], [7.29, 7.8, 14.718], [4.863, 2.779, 12.669], [2.999, 10.426, 17.783], [6.226, 5.404, 17.708], [4.251, 2.496, 15.193], [2.407, 9.768, 15.392], [10.317, 7.817, 17.998], [2.433, 1.284, 13.747]]}, "structure_after_r2SCAN": {"cell_angstrom": [10.5, 10.5, 29.0], "elements": "O Si O Si O O O O O O Si O Si O O O O Si O Si O O O Si O O Si O O O O Si Si Si O O Si O Si O O O O O O O Si Si Si O Si O Si Si O Si O O O O Si O Si Si O O O O O O Si O O Hf O O O O O O O Hf O O Hf O O Hf Hf Hf Hf O O O O O Hf O O O O O Hf O Hf Hf Hf O Hf O Hf Hf O O O Hf O Hf Hf O O O O Hf O O O O O O Hf O O Hf O O Hf O O Hf Hf O O O Mg Be O Mg Be Mg O Be Mg O Mg O O Be O Mg O Be O O Be O O O", "tags": "100011000101101101011011100110011111000111001110001001111000010000000100112112122211122211122211212112212121122112112112212212222112221121122211111111111111111111111111", "positions_angstrom": [[1.642, 3.761, 9.93], [8.499, 0.38, 6.721], [6.005, 5.307, 8.313], [9.253, 5.872, 7.256], [7.29, 10.416, 14.33], [6.977, 3.621, 10.13], [2.183, 1.842, 8.502], [8.112, 10.235, 8.164], [0.698, 2.908, 6.581], [6.173, 9.064, 9.736], [9.8, 2.844, 7.428], [9.316, 5.394, 10.795], [1.037, 2.277, 9.554], [5.594, 0.103, 7.694], [2.849, 5.486, 11.524], [8.748, 2.21, 11.388], [1.512, 9.627, 8.17], [6.27, 8.002, 10.97], [10.091, 1.973, 8.765], [8.783, 6.755, 10.1], [4.34, 4.202, 9.911], [7.318, 10.379, 5.709], [6.752, 1.032, 10.036], [3.71, 6.648, 12.266], [6.782, 8.72, 12.318], [7.854, 5.862, 6.424], [1.434, 7.113, 6.407], [9.212, 8.884, 13.31], [2.672, 8.335, 10.142], [1.994, 0.681, 6.141], [9.397, 4.352, 7.794], [10.157, 8.154, 12.254], [10.201, 2.337, 12.064], [3.0, 4.048, 10.782], [3.896, 6.144, 13.79], [3.11, 10.557, 11.478], [5.011, 2.874, 6.506], [5.503, 6.865, 6.206], [4.252, 7.87, 6.214], [7.223, 6.816, 10.445], [0.872, 9.175, 11.993], [0.827, 1.612, 11.055], [9.069, 6.907, 8.519], [4.816, 9.271, 5.498], [9.48, 8.03, 10.791], [2.968, 8.063, 12.658], [7.185, 2.259, 10.994], [2.5, 8.381, 8.562], [2.096, 2.129, 6.897], [8.59, 2.023, 6.698], [2.412, 9.15, 11.532], [5.71, 4.23, 5.925], [5.738, 3.947, 9.189], [9.804, 5.166, 12.338], [6.265, 2.519, 12.325], [7.636, 9.019, 13.696], [8.762, 4.626, 13.44], [1.685, 7.072, 8.026], [0.053, 6.23, 6.288], [9.991, 10.393, 6.415], [1.025, 9.971, 6.64], [4.947, 7.121, 11.353], [6.66, 10.376, 8.876], [6.28, 5.552, 6.712], [3.852, 8.416, 7.68], [5.303, 1.534, 5.624], [3.381, 3.003, 6.472], [5.571, 2.79, 8.05], [1.128, 8.597, 5.812], [0.3, 3.862, 12.22], [5.718, 0.02, 6.071], [2.946, 6.941, 5.721], [8.648, 5.785, 17.286], [6.034, 1.053, 19.123], [6.192, 9.024, 21.518], [6.346, 2.738, 18.046], [4.46, 7.891, 16.013], [6.19, 3.777, 21.52], [9.918, 10.294, 17.498], [7.943, 3.451, 23.33], [7.942, 8.703, 23.331], [4.44, 4.892, 21.813], [4.401, 0.991, 14.956], [0.96, -0.109, 19.738], [9.871, 1.052, 19.026], [9.691, 9.026, 21.515], [0.949, 1.009, 23.278], [7.941, 10.14, 21.805], [1.533, 3.394, 16.926], [2.655, 0.944, 19.227], [6.173, 6.891, 15.974], [9.694, 1.051, 21.324], [4.443, 1.009, 23.277], [2.688, 3.778, 21.52], [4.477, 5.061, 19.699], [1.262, 2.248, 18.583], [4.442, 10.139, 21.806], [4.481, 10.249, 19.672], [0.939, 3.449, 23.338], [7.947, 0.166, 19.465], [7.868, 5.033, 19.633], [6.191, 6.302, 21.328], [2.691, 7.555, 22.91], [0.844, 2.024, 15.713], [2.69, 2.302, 22.905], [4.566, 3.876, 18.033], [9.692, 2.305, 22.906], [4.547, 3.442, 13.949], [1.132, 9.081, 16.92], [0.937, 8.702, 23.332], [0.941, 4.89, 21.813], [9.512, 6.344, 19.172], [8.06, 7.658, 19.642], [2.694, 1.055, 21.318], [9.217, 2.77, 18.312], [2.754, 6.327, 19.198], [4.437, 3.449, 23.334], [6.373, 6.578, 19.25], [4.384, 8.937, 17.846], [9.694, 3.774, 21.519], [7.934, 1.012, 23.275], [0.885, 5.543, 19.63], [0.947, 6.262, 23.282], [0.94, 10.142, 21.805], [2.434, 7.917, 18.043], [2.696, 6.305, 21.326], [2.69, 9.03, 21.523], [9.691, 6.301, 21.328], [7.943, 6.261, 23.284], [6.539, 7.994, 17.667], [7.904, 3.907, 17.458], [6.189, 1.052, 21.319], [4.442, 8.699, 23.331], [6.192, 7.553, 22.91], [0.244, 4.562, 16.036], [3.542, 3.088, 16.373], [9.692, 7.557, 22.907], [1.049, 7.569, 15.623], [5.791, 0.01, 17.452], [6.189, 2.304, 22.903], [7.943, 4.891, 21.81], [4.441, 6.259, 23.288], [7.921, 3.123, 15.643], [2.779, 4.94, 17.773], [9.756, 3.231, 14.919], [2.602, 1.343, 12.123], [-0.001, 6.608, 12.752], [8.392, 8.982, 18.178], [3.027, 0.367, 14.659], [2.79, 7.849, 14.758], [4.555, 7.535, 19.284], [0.936, 1.428, 14.33], [7.07, 3.8, 13.996], [4.213, 2.276, 19.191], [6.117, 0.541, 15.609], [3.396, 2.742, 11.719], [10.138, 1.738, 13.536], [4.704, 4.938, 14.259], [6.05, 5.232, 14.858], [10.178, 6.406, 16.189], [7.382, 7.816, 14.772], [4.745, 2.754, 12.598], [2.823, 10.32, 17.628], [6.005, 5.334, 17.543], [4.044, 2.461, 15.052], [2.241, 9.71, 15.232], [10.153, 7.75, 17.884], [2.251, 1.275, 13.615]]}, "run_times": ["melt and quench of 2 cells with the learned potential PET-MAD, 64 runs (168 atoms): 2,767 to 6,503 s each on 4 vCPUs (AMD EPYC, Intel Xeon).", "r²SCAN relaxation, 128 runs (168 atoms): 121 to 727 s each on 16 vCPUs (AMD EPYC, Intel Xeon).", "HSE06 single point, 4 runs (168 atoms): 395 to 955 s each on 16 vCPUs (AMD EPYC, Intel Xeon)."]}